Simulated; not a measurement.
{"material": "amorphous Zr₆₄Ti₃₆ oxide", "nominal_atomic_percent": {"O": 66.67, "Ti": 12.0, "Zr": 21.33}, "how_its_cells_were_made": "The learned potential PET-MAD-S 1.6 cooled 6 melts of about 100 atoms (starting temperature 3500 to 4100 K) at 78 to 250 K/ps, with its pressure corrected to DFT's, to 45% of their starting temperature, and then to 300 K in a few ps. VASP, in r²SCAN+rVV10 without spin, then relaxed each glass's atoms and volume at 0 K. Springs kept the hot anions from pairing. So fast a quench leaves more disorder than a real glass has, and the composition may really crystallise or unmix.", "cell": "Number 4 of 6. One cell's values scatter about the glass's.", "atoms_in_the_cell": {"O": 66, "Ti": 12, "Zr": 21}, "structure": {"method": "A learned potential's quench, last relaxed in r²SCAN+rVV10 by our DFT code.", "cubic_cell_side_angstrom": 10.619, "positions_angstrom": {"O": [[3.63, 2.79, 7.92], [2.82, 7.49, 3.45], [3.65, 9.44, 8.72], [1.74, 8.74, 0.93], [5.06, 6.4, 4.49], [6.87, 8.12, 7.38], [3.33, 0.43, 6.87], [10.25, 3.72, 8.62], [4.3, 7.86, 6.48], [10.3, 9.11, 2.1], [9.7, 1.49, 6.6], [1.74, 6.8, 9.5], [5.93, 2.51, 5.56], [1.86, 4.83, 2.24], [9.19, 9.37, 7.69], [4.55, 4.79, 6.87], [0.99, 10.09, 6.5], [9.8, 3.55, 0.37], [2.98, 9.31, 5.12], [1.51, 7.79, 6.99], [8.22, 6.32, 3.13], [0.29, 7.43, 4.17], [9.9, 6.84, 6.46], [5.24, 7.75, 0.27], [9.57, 0.91, 9.5], [1.67, 4.95, 7.61], [2.7, 1.55, 10.13], [9.93, 4.16, 3.31], [1.08, 1.71, 8.11], [7.24, 5.65, 5.42], [1.88, 4.13, 10.17], [5.25, 8.4, 2.88], [5.71, 9.73, 5.12], [10.52, 6.32, 1.14], [9.6, 6.35, 8.92], [7.7, 0.74, 4.85], [7.62, 3.02, 8.43], [3.12, 6.43, 0.91], [9.25, 1.47, 2.64], [7.56, 7.14, 0.23], [4.01, 2.6, 1.75], [1.64, 1.8, 3.14], [2.59, 10.12, 2.92], [1.86, 2.48, 5.62], [5.87, 0.55, 2.59], [6.99, 5.93, 8.7], [7.83, 9.2, 2.3], [0.44, 9.97, 4.18], [4.08, 10.02, 0.71], [4.0, 1.36, 4.49], [4.5, 6.48, 8.87], [7.34, 4.64, 0.41], [5.42, 5.42, 2.04], [3.35, 4.24, 4.28], [4.9, 4.38, 10.23], [0.79, 0.86, 0.85], [7.1, 9.75, 10.08], [6.95, 3.74, 3.06], [9.03, 3.94, 6.11], [1.0, 9.81, 9.14], [7.21, 0.65, 7.49], [5.32, 1.24, 9.36], [9.53, 8.65, 10.41], [8.89, 8.96, 5.07], [0.64, 4.73, 5.34], [7.22, 2.08, 0.7]], "Ti": [[1.47, 5.66, 0.54], [1.42, 8.74, 2.92], [10.49, 0.21, 7.89], [0.7, 6.45, 7.98], [3.71, 1.0, 8.7], [0.32, 9.79, 0.16], [6.65, 5.53, 3.65], [5.78, 0.81, 4.32], [2.92, 9.16, 7.02], [4.42, 8.27, 4.45], [5.92, 6.06, 10.31], [0.05, 8.43, 5.68]], "Zr": [[2.1, 0.53, 4.83], [9.46, 5.6, 4.89], [0.3, 3.26, 6.82], [8.19, 7.96, 9.02], [5.66, 6.44, 6.88], [3.97, 3.03, 5.86], [7.78, 2.37, 6.46], [3.36, 8.22, 10.33], [9.01, 7.55, 1.56], [5.71, 3.37, 1.22], [5.99, 9.46, 1.31], [2.88, 0.98, 1.5], [8.72, 3.21, 2.01], [8.57, 4.55, 9.41], [3.44, 4.68, 8.74], [1.35, 3.65, 3.76], [7.49, 9.69, 6.31], [9.1, 10.31, 3.43], [7.38, 1.05, 9.54], [3.61, 5.77, 2.87], [0.64, 2.36, 9.98]]}}, "density": {"method": "The volume that VASP's r²SCAN+rVV10 gave after the learned potential's quench.", "known_error": "It was 4% from the measured density (root mean square) in 45 oxide glasses and dense films.", "g_per_cm3": 4.92}, "thermal_conductivity": {"method": "Calculated by the harmonic theory of Allen and Feldman, in r²SCAN+rVV10 without spin, by our plane-wave PAW DFT code. That relaxed the cell's atoms again at its volume, to 0.003 eV/Å, and found its force constants by perturbation theory, at 500 eV and Γ. They were interpolated to 4×4×4 wavevectors, with the long-ranged forces of the Born charges. A mode's diffusivity sums its couplings to the others by the heat flux, and we gave that sum's delta function a Gaussian's standard deviation of 1.2 meV, which is four spacings of the lower half of the modes. The modes have Bose–Einstein statistics, and the structure is frozen at every temperature. Anharmonicity, the long free paths of sound waves, any electrons' heat and a film's interfaces are left out.", "known_error": "It usually reads low, and it failed its check on films. For about 55 bulk oxide glasses at room temperature, it gave a median 0.8 of the measured value, and 0.65 to 1.1 for eight in ten. About a quarter of those were measured as diffusivities, which we multiplied by our own heat capacities. For 19 oxide and nitride films the median was 0.8 too, but that range was 0.5 to 1.6, and it predicted the changes between one laboratory's films no better than assuming none. In–Zn and In–Ga–Zn oxides read 0.45 to 0.75, and no oxide of Hf or Zr could be checked. Other temperatures are nearly unchecked, and the cold values can be much lower still, as Si₃N₄'s was at 100 K.", "at_300_k_w_per_m_k": 1.13, "along_x_y_and_z_at_300_k_w_per_m_k": [1.18, 1.08, 1.13], "by_temperature_w_per_m_k": {"100 K": 0.516, "150 K": 0.754, "200 K": 0.925, "250 K": 1.05, "300 K": 1.13, "400 K": 1.24, "500 K": 1.3, "600 K": 1.33}}, "dielectric_response": {"method": "Perturbation theory in r²SCAN+rVV10 by our DFT code, on a shifted 2×2×2 mesh, with the ions' part from the harmonic modes at Γ. One soft mode can dominate that part in a cell.", "known_error": "These weren't themselves checked against measurements. In 356 oxide cells both constants were a median 2% above those of a method in VASP, whose static constant erred by about 25% against measured oxides. That one was 1.6 to 1.8 times too high for five of nine films with much La or Zr, and only 0.4 to 0.6 of the four highest measured constants, those of Nb₂O₅, SrTa₂O₆, LaLuO₃ and a bismuth borate.", "electronic_dielectric_constant": 4.99, "static_dielectric_constant": 27.2, "mean_born_charges_e": {"O": -2.62, "Ti": 4.92, "Zr": 5.41}}, "notes_on_the_results": {"remarks": ["1 of the 6 melts showed Bragg peaks at first, and ended amorphous only when cooled again, faster."]}, "run_times": ["r²SCAN+rVV10 relaxation, perturbation theory with a field and Allen–Feldman sums in our DFT code (99 atoms): 457 s on 16 vCPUs (AMD EPYC)."]}